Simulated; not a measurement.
{"formula": "NiCu6Zn5", "space_group": "Immm", "property": "optical response and colour of a metal", "method": {"name": "r²SCAN", "program": "dft", "known_error": "In our tests on 21 metals, its reflectance near 633 nm missed the measured one by 4 percentage points in the median, but by 19 to 28 in copper, TiN and AuAl₂, and in an earlier test by 38 in VN."}, "notes": ["The spectrum is that of independent particles, without local fields or spin–orbit coupling. The free electrons' damping isn't calculated, but taken as 0.1 eV. The transitions between bands are smeared by 0.1 eV, and their lifetimes, which would smooth peaks and dips, are left out.", "A reflectance is a flat surface's at normal incidence, and the colour is that of its mirror reflection in daylight. They and ε are means over polarisations. The film is free-standing and has that mean ε, and the sunlight is AM1.5G. The sphere is far smaller than the wavelength, and a value for a range is a mean over photon energy.", "r²SCAN puts the filled d bands of Cu too high, so any transitions from them begin too low, in a true metal by some tenths of an eV.", "The lowest plasmon is taken as the first energy at which ε₁ rises through zero with an ε₂ under 2, or under 5 if that zero is sharp. The strongest peak of energy loss can lie far higher. Over 8 eV ε₁ often grazes zero, so the plasmon can be many eV wide, and another zero could have counted. Its energy hasn't been tested against measurement."], "structure": {"cell": {"a": 3.661, "b": 7.172, "c": 11.111}, "sites": [["Ni", "2a", 0, 0, 0], ["Cu", "4h", 0, 0.2484, 0.5], ["Cu", "8l", 0, 0.25, 0.1644], ["Zn", "2d", 0.5, 0, 0.5], ["Zn", "4i", 0, 0, 0.3286], ["Zn", "4j", 0.5, 0, 0.1579]], "relaxed_in": "r²SCAN", "starting_structure": "a calculated one from the Alexandria database"}, "values": {"unscreened_plasma_energy_of_free_electrons_eV": 7.27, "least_unscreened_plasma_energy_over_polarisations_eV": 6.64, "polarisation_of_plasmon_and_onset": "along a", "lowest_plasmon_eV": 12.31, "interband_onset_eV": null, "reflectance_percent": {"450 nm": 52, "550 nm": 74, "633 nm": 80, "650 nm": 81}, "permittivity_at_633_nm": {"ε1": -18, "ε2": 10}, "interband_ε2": {"0.5 eV": 94, "0.75 eV": 41, "1 eV": 22, "1.25 eV": 14, "1.5 eV": 15, "2 eV": 8.9, "3 eV": 9.6, "5 eV": 6.0}, "plasmonic_quality_−ε1/ε2_at_633_nm": 1.7, "colour_CIELAB": {"L*": 89, "a*": 0, "b*": 18, "C*": 18}, "sunlight_absorbed_by_an_opaque_piece_percent": 22, "daylight_through_a_10_nm_film_percent": 38, "width_of_hyperbolic_range_eV": 0.0, "absorption_of_a_small_sphere_in_water_um2_per_um3": {"400 to 700 nm": 22, "700 to 1350 nm": 2.1}, "mean_interband_ε2_from_800_to_2500_nm": 31}, "ground_state": {"method": "r²SCAN", "program": "dft", "energy_above_hull_meV_per_atom": 29, "magnetic_order": "none"}, "notes_on_the_results": {"notes": ["The free electrons' plasma energy is 7.27 eV (7.8 along a, 7.3 along b and 6.6 along c). The plasmon is given for light polarised along a, where the crystal conducts best. With the transitions between bands, the lowest plasmon lies at 12.31 eV, where that polarisation's ε₁ rises through zero and ε₂, with the free electrons' part, is 1.5.", "Up to 8 eV, the mean ε₂ of the transitions between bands has local peaks of 9.6 at 3.0 eV and 9.3 at 4.1 eV. For light polarised along a, the ε₂ of the transitions between bands is already over 1 at 0.3 eV, the lowest energy that is looked at, so no onset is given. A clear window, in which it stays under 1 just above the plasmon, is looked for only where the plasmon lies under 5 eV.", "The absorption of a small sphere of it in water has no strong, clear peak between 0.5 and 5 eV, but rises to 88 μm² per μm³ by 5 eV. The sphere's plasmon needs ε₁ near −3.5 and a small ε₂."]}, "run_times": {"this_property": ["r²SCAN single point with independent-particle optics (12 atoms, 400 k-points, 100-point k-mesh for the optics, 152 bands, k·p interpolation between the k-points): 75 s on 4 vCPUs (AMD EPYC)."]}}